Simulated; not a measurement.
{"formula": "Rb3VO(CO3)(O2)2", "space_group": "Cm", "property": "large polarons", "method": {"name": "r²SCAN, by Fröhlich's model and Feynman's solution of it, from the band masses, the Born charges and the vibrations at Γ", "program": "dft", "known_error": "In our tests on six simple semiconductors and halides, the electrons' coupling lay within 20% of the value that follows from measurements in five (listed by Devreese, arXiv:cond-mat/0004497) and was half of it in CuCl (whose measured phonon we took from memory), and holes, edges of d or f bands and compounds of Pb, Bi or Po weren't tested."}, "notes": ["Masses are in electron masses, at the polar phonons' energy from each band edge, and α is the Fröhlich coupling. The model leaves out short-range forces, which can trap a carrier whatever its α.", "Here k is in the reciprocal vectors of the cell that is given.", "The remaining notes are on the crystal's structure and ground state.", "In a chromate or an alkali metal's vanadate, the gap in r²SCAN can be too wide, as four were by 15 to 23% in our tests."], "caution": "Some of these results are doubtful; see the notes after them.", "values": {"electron_frohlich_coupling": 15.0, "electron_polaron_binding_meV": null, "electron_polaron_mass_m_e": null, "hole_frohlich_coupling": 24.3, "hole_polaron_binding_meV": null, "hole_polaron_mass_m_e": null, "mean_longitudinal_polar_phonon_meV": 27}, "structure": {"cell": {"a": 9.122, "b": 9.632, "c": 5.845, "beta": 122.93}, "sites": [["Rb", "2a", 0, 0, 0], ["Rb", "4b", 0.0328, 0.282, 0.5473], ["V", "2a", 0.4025, 0, 0.9114], ["C", "2a", 0.7346, 0, 0.252], ["O", "2a", 0.2982, 0, 0.581], ["O", "2a", 0.6387, 0, 0.3513], ["O", "2a", 0.6465, 0, 0.9827], ["O", "2a", 0.8986, 0, 0.3937], ["O", "4b", 0.2925, 0.1334, -0.0013], ["O", "4b", 0.4251, 0.199, 0.9722]], "relaxed_in": "r²SCAN", "starting_structure": "a calculated one from the Open Quantum Materials Database"}, "ground_state": {"method": "r²SCAN", "program": "dft", "energy_above_hull_meV_per_atom": 51, "magnetic_order": "none"}, "notes_on_the_results": {"notes": ["ε∞ is 2.55 and ε₀ is 6.48, and 1/ε∞ − 1/ε₀, as a mean over directions, is 0.237. The longitudinal polar modes that screen most lie between 12 and 117 meV. One mean stands for them only roughly.", "Electrons, at the zone-boundary point k = (1, 0, −0.5): the conductivity mass is 6.8, and α uses ⟨√m⟩² = 6.9. Summed over the polar modes, α is 15.03, and with a mean phonon of 27 meV the length √(ħ/2mω) is 4.5 Å. The polaron is bound by 736 meV, and its mass is 5700. The polaron's binding and mass count as no value, since so strongly coupled a carrier may well trap itself and hop, which a large polaron's model doesn't describe.", "Holes, at the zone-boundary point k = (0, 1, 0): the conductivity mass is 15, and α uses ⟨√m⟩² = 18. Summed over the polar modes, α is 24.30, and with a mean phonon of 27 meV the length √(ħ/2mω) is 2.8 Å. The polaron is bound by 1790 meV, and its mass is 220000. With the band's anisotropy, the coupling is taken to add to the polaron's mass as α = 29.89 would in a round band. By direction and band, the masses run from about 6.5 to 39 or more, so one mass stands for them only roughly. The polaron's binding and mass count as no value, since so strongly coupled a carrier may well trap itself and hop, which a large polaron's model doesn't describe."]}, "run_times": {"this_property": ["r²SCAN DFPT Γ-point phonons, permittivity and Born charges with their ground state (13 atoms, 75 k-points, further k-points of its own for the field's response): 34 s on 16 vCPUs (AMD EPYC).", "r²SCAN single point with band energies, 2 runs (13 atoms, 45 k-points, bands at 105 k-points): 12 to 15 s each on 16 vCPUs (AMD EPYC).", "Together these used 16 vCPU-minutes."]}}